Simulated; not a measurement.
{"formula": "SrPdAuIn2", "space_group": "P4/nmm", "property": "orbital make-up of the electronic states", "method": {"name": "r²SCAN, with Löwdin's projections of the states", "program": "our DFT code", "known_error": "In our tests on 61 crystals, our DFT code and VASP agreed within 0.05 eV on a centre and 1 point on a share nine times in ten, but another choice of orbitals often changes a share by 10 to 60% of itself, and typically moves a centre by 0.1 eV, or by 0.3 for an early metal's d and 0.7 for a metal's p."}, "notes": ["Our DFT code projects the states on free atoms' orbitals, made orthogonal by Löwdin's method, and our own script averages over energy, so counts and shares are approximate.", "A shell's centre is the mean energy of the middle 80% of its filled states, over all its element's atoms, and its marks are the means around their 10% and 90% points. Its count includes its share of the bonds, so a formally empty shell has one too.", "Energies are from the Fermi level, and states are counted down to −12 eV, or −17 for In 5s and In 5p. A shell may have gaps between its marks, so its centre is a mean and needn't be a level. Weight in a distant band can pull a mark far out, and the centre too.", "Densities of states are of both spins, and are converged to about 5%, except beside narrow peaks and in dips. Those at the Fermi level are averaged over about 0.1 eV, so beside a steep edge they take in its tail.", "The rest of the states lies in shells that aren't named, such as most elements' outer s, or in no orbital, as between the atoms. Most metals' empty p shells aren't projected on, so their neighbours' counts and shares take in part of that weight.", "The empty d shell of Sr is projected on for the shares, and not for the counts.", "The d shell of Sr is wide enough to take in part of the neighbours' states, so its weight at the Fermi level can be too high.", "These states are calculated without spin–orbit coupling, which would split Au 5d and In 5p."], "structure": {"origin_choice": 2, "cell": {"a": 4.658, "c": 11.18}, "sites": [["Sr", "2c", 0.25, 0.25, 0.2391], ["Pd", "2a", 0.75, 0.25, 0], ["Au", "2c", 0.25, 0.25, 0.6423], ["In", "2b", 0.75, 0.25, 0.5], ["In", "2c", 0.25, 0.25, 0.8857]], "relaxed_in": "r²SCAN", "starting_structure": "a calculated one from the Open Quantum Materials Database"}, "values": {"filled_shells": {"Pd 4d": {"electrons_per_atom": 9.4, "centre_eV": -3.0, "lower_mark_eV": -4.1, "upper_mark_eV": -2.1}, "Au 5d": {"electrons_per_atom": 9.6, "centre_eV": -4.85, "lower_mark_eV": -5.6, "upper_mark_eV": -4.0}, "In 5s": {"electrons_per_atom": 1.4, "centre_eV": -5.6, "lower_mark_eV": -8.0, "upper_mark_eV": -1.5}, "In 5p": {"electrons_per_atom": 2.3, "centre_eV": -2.67, "lower_mark_eV": -6.1, "upper_mark_eV": -0.3}}, "states_at_the_fermi_level_per_eV_per_atom": 0.45, "mean_states_per_eV_per_atom_in_ranges_from_the_fermi_level": {"−1.5 to 0 eV": 0.42, "−0.3 to 0 eV": 0.43, "0 to 0.3 eV": 0.48, "0 to 1.5 eV": 0.42}, "shares_at_the_fermi_level_percent": {"In 5p": 52, "Sr 4d": 20, "Pd 4d": 9, "In 5s": 5, "Au 5d": 4, "the rest": 11}, "states_at_the_fermi_level_per_eV_per_atom_of_its_element": {"Sr 4d": 0.44, "Pd 4d": 0.21, "Au 5d": 0.083, "In 5s": 0.055, "In 5p": 0.58}}, "ground_state": {"method": "r²SCAN", "program": "our DFT code", "energy_above_hull_meV_per_atom": 21, "magnetic_order": "none"}, "notes_on_the_results": {"notes": ["Within 1.5 eV of the Fermi level the density of states, per eV and atom and averaged over about 0.1 eV, is highest (0.51) at −0.55 eV. Within 1.5 eV of the Fermi level it is lowest (0.26) at the lower end of that range."]}, "run_times": {"this_property": ["Our DFT code, r²SCAN single point with density of states, 2 runs (10 atoms, 256 k-points, 1,176-point k-mesh for the density of states): 24 to 25 s each on 16 vCPUs (AMD EPYC).", "Of these, the runs added for the analysis of the shells (methods run: r²SCAN) used 6.4 vCPU-minutes.", "Of these, the runs added for the analysis of the Fermi level (methods run: r²SCAN) used 6.7 vCPU-minutes.", "A calculation may also rest on runs that weren't added for it."]}}